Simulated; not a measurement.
{"formula": "La5Zn5Ga2", "space_group": "C2/m", "property": "plasma frequency and Fermi velocity", "method": {"name": "r²SCAN", "program": "The DFT code and BoltzTraP2 26.3.1", "known_error": "In our tests on 28 metals, its plasma frequencies missed the measured ones by 13% in the median and were mostly too high, most of all in the magnets Fe and FeSn, at 1.7 and 2.6 times the measured."}, "notes": ["BoltzTraP2 interpolated the bands from 1411 irreducible k-points. The sums over the Fermi surface are at 300 K, without spin–orbit coupling. The plasma frequency is Drude's, unscreened. All electrons are taken to have one mean free path λ, which isn't calculated. Correlations that make electrons heavier are left out."], "values": {"plasma_frequency_eV": 2.13, "rms_fermi_velocity_1e5_m_per_s": 2.3, "resistivity_times_mean_free_path_1e-16_ohm_m2": 27.5, "lowest_plasma_frequency_eV": 1.89, "highest_plasma_frequency_eV": 2.49, "resistivity_times_mean_free_path_along_best_axis_1e-16_ohm_m2": 21.7, "resistivity_times_mean_free_path_along_worst_axis_1e-16_ohm_m2": 33.8}, "structure": {"cell": {"a": 15.863, "b": 4.33, "c": 11.576, "beta": 129.5}, "sites": [["La", "2a", 0, 0, 0], ["La", "4i", 0.301, 0, 0.397], ["La", "4i", 0.3799, 0, 0.1943], ["Zn", "2c", 0, 0, 0.5], ["Zn", "4i", 0.0766, 0, 0.3504], ["Zn", "4i", 0.2986, 0, 0.8617], ["Ga", "4i", 0.3959, 0, 0.7395]], "relaxed_in": "r²SCAN", "starting_structure": "a calculated one from the Alexandria database"}, "ground_state": {"method": "r²SCAN", "program": "dft", "energy_above_hull_meV_per_atom": 94, "magnetic_order": "none"}, "notes_on_the_results": {"notes": ["The plasma frequency is 2.49 eV along b, 1.96 at 9° from the normal to the ab plane and 1.89 at 9° from a, with a root mean square of 2.13. On their own k-mesh, these sums have 0.84 states per eV and atom at the Fermi level.", "The resistivity times λ is 21.7 × 10⁻¹⁶ Ω m² along b, 30.0 at 10° from the normal to the ab plane and 33.8 at 10° from a, with a harmonic mean of 27.5."]}, "run_times": {"this_property": ["r²SCAN single point with band energies, 7 runs (12 atoms, 160 k-points): from 18 s (bands at 320 k-points) to 1.8 min (bands at 1,411 k-points) on 16 vCPUs, summing to 4.5 min.", "BoltzTraP2, band interpolation and Boltzmann transport, 4 runs (12 atoms): from 2 s (10 bands, 85 irreducible k-points) to 8 s (10 bands, 1,411 irreducible k-points) on 4 vCPUs (AMD EPYC), summing to 15 s.", "Together these used 73 vCPU-minutes."]}}